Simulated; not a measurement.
{"formula": "K2B4O7", "space_group": "P-1", "property": "relaxed structure and ground state", "method": {"name": "r²SCAN0", "program": "dft", "in_general": "The crystal is relaxed with density functional theory in a plane-wave PAW code, using r²SCAN0, a hybrid of r²SCAN with a quarter of exact exchange, with spin. DFT starts from a learned potential's guess (PET-MAD or PET-OMat) where that lies near the starting structure, and from the starting structure too where the guess goes far. A few collinear magnetic orders are tried wherever a moment survives, and the relaxation keeps the starting symmetry unless such an order lowers it. All this is at 0 K, for perfectly ordered crystals, without zero-point energy, spin–orbit coupling, a Hubbard U or long-range dispersion forces. Here r²SCAN relaxes each crystal first and searches its magnetic orders. r²SCAN0 then relaxes it again on a coarser k-mesh, and its energy is corrected to the usual mesh by the change that r²SCAN shows between the two. In HSE06, where we tested it, that leaves an error of about 2 meV per atom in an insulator, and up to 20 in a metal. Where both functionals give a crystal no moments and a gap of over 0.15 eV, and r²SCAN shows that the coarser mesh displaces its structure, that is corrected in the same way."}, "values": {"volume_Å3_per_atom": 11.78, "density_g_per_cm3": 2.53, "formation_energy_eV_per_atom": -2.613, "band_gap_eV": 7.7, "least_direct_gap_eV": 7.76, "magnetic_order": "none"}, "structure": {"cell": {"a": 6.471, "b": 9.558, "c": 10.35, "alpha": 89.31, "beta": 77.36, "gamma": 78.81}, "sites": [["K", "2i", 0.1311, 0.1247, 0.0408], ["K", "2i", 0.1624, 0.5213, 0.1265], ["K", "2i", 0.2471, 1.0027, 0.4056], ["K", "2i", 0.2904, 0.6267, 0.502], ["B", "2i", 0.0491, 0.1538, 0.7311], ["B", "2i", 0.1689, 0.3003, 0.5459], ["B", "2i", 0.3088, 0.9105, 0.7297], ["B", "2i", 0.314, 0.3128, 0.7482], ["B", "2i", 0.367, 0.8083, 0.1578], ["B", "2i", 0.3755, 0.5556, 0.8122], ["B", "2i", 0.3852, 0.2981, 0.3148], ["B", "2i", 0.4425, 0.7772, 0.9058], ["O", "2i", 0.0129, 0.2294, 0.6093], ["O", "2i", 0.1525, 0.8691, 0.183], ["O", "2i", 0.155, 0.2314, 0.8041], ["O", "2i", 0.1757, 0.0118, 0.6774], ["O", "2i", 0.1821, 0.3202, 0.4134], ["O", "2i", 0.2693, 0.4454, 0.8304], ["O", "2i", 0.2998, 0.9013, 0.8618], ["O", "2i", 0.3005, 0.3512, 0.6104], ["O", "2i", 0.3288, 0.6547, 0.9134], ["O", "2i", 0.3531, 0.2552, 0.19], ["O", "2i", 0.4549, 0.8153, 0.6399], ["O", "2i", 0.461, 0.763, 0.2607], ["O", "2i", 0.4737, 0.4318, 0.3006], ["O", "2i", 0.4871, 0.8023, 0.0326]], "relaxed_in": "r²SCAN0", "starting_structure": "a measured one from the Crystallography Open Database", "before_relaxation": {"space_group": "P-1", "cell": {"a": 6.484, "b": 9.604, "c": 10.413, "alpha": 89.28, "beta": 77.25, "gamma": 78.75}, "sites": [["K", "2i", 0.1306, 0.1249, 0.0414], ["K", "2i", 0.1639, 0.52, 0.1255], ["K", "2i", 0.2508, 0.9988, 0.4071], ["K", "2i", 0.2876, 0.6257, 0.5026], ["B", "2i", 0.0498, 0.1547, 0.7321], ["B", "2i", 0.1685, 0.3, 0.5461], ["B", "2i", 0.3088, 0.9112, 0.7296], ["B", "2i", 0.3134, 0.3137, 0.7492], ["B", "2i", 0.3668, 0.8075, 0.1562], ["B", "2i", 0.3747, 0.5566, 0.8119], ["B", "2i", 0.3839, 0.2978, 0.3157], ["B", "2i", 0.4431, 0.7772, 0.9055], ["O", "2i", 0.0119, 0.23, 0.6102], ["O", "2i", 0.1519, 0.8687, 0.181], ["O", "2i", 0.1553, 0.2313, 0.8057], ["O", "2i", 0.1762, 0.0121, 0.6775], ["O", "2i", 0.1803, 0.3206, 0.4147], ["O", "2i", 0.2669, 0.4467, 0.8306], ["O", "2i", 0.2982, 0.9015, 0.8621], ["O", "2i", 0.3034, 0.3501, 0.6101], ["O", "2i", 0.329, 0.6545, 0.9134], ["O", "2i", 0.351, 0.2554, 0.1907], ["O", "2i", 0.4554, 0.8167, 0.639], ["O", "2i", 0.4593, 0.7619, 0.2593], ["O", "2i", 0.4749, 0.431, 0.3019], ["O", "2i", 0.4884, 0.8023, 0.0314]]}}, "measured": ["Measured at an unlisted temperature: a = 6.484 Å, b = 9.604 Å, c = 10.413 Å, α = 89.28°, β = 77.25° and γ = 78.75° (Krogh-Moe, Acta Crystallographica B 28, 3089, 1972; COD 2107366). The relaxed volume is 1.2% smaller. In the measured cell, the relaxed fractional coordinates put every atom within 0.05 Å of its measured place."], "notes_on_the_results": {"notes": ["Relaxed K₂B₄O₇: space group P-1, 52 atoms in the primitive cell, 11.78 Å³ per atom, 2.53 g/cm³", "Neighbours: K1 has 8 O (6 at 2.63 to 2.83 and 2 at 3.24 to 3.25 Å) [2 more O at 3.46 to 3.54 Å]. K2 has 8 O at 2.66 to 3.37 Å [2 more O at 3.49 to 3.53 Å]. K3 has 10 O at 2.71 to 3.36 Å and 1 K at 3.37 Å [1 more O at 3.62 Å]. K4 has 8 O at 2.64 to 2.93 Å [1 more O at 3.33 Å]. B1, B4, B7 and B8 have 4 O at 1.42 to 1.49 Å. B2, B3, B5 and B6 have 3 O at 1.35 to 1.37 Å. O1 and O9 have 2 B at 1.36 to 1.49 Å (117 to 121° apart) and 3 K (1 at 2.64 to 2.66 and 2 at 2.98 to 3.33 Å). O2 and O11 have 2 B at 1.37 to 1.49 Å (120 to 138° apart) and 3 K (2 at 2.80 to 2.88 and 1 at 3.25 to 3.36 Å). O3, O4, O5, O7, O8 and O12 have 2 B at 1.35 to 1.49 Å (117 to 131° apart) and 2 K at 2.63 to 3.07 Å. O6 has 2 B at 1.36 and 1.48 Å (128° apart) and 2 K at 2.69 and 3.05 Å. O10 has 2 B at 1.43 and 1.45 Å (110° apart) and 3 K (1 at 2.74, 1 at 2.78 and 1 at 3.33 Å). O13 has 2 B at 1.37 and 1.49 Å (118° apart) and 3 K (1 at 2.72, 1 at 2.80 and 1 at 2.99 Å). O14 has 2 B at 1.35 and 1.44 Å (133° apart) and 1 K at 2.65 Å. The shortest K–B distance is 3.05 Å and K–K 3.26 Å.", "Formation energy: −2.613 eV per atom, from bcc K (space group Im-3m), α-rhombohedral B (space group R-3m) and O₂ molecules.", "Magnetism: no moments.", "r²SCAN had relaxed the crystal to 11.94 Å³ per atom.", "Band gap (r²SCAN0): 7.70 eV, indirect, from a point near k = (0.46, 0.43, 0) to Γ. The least direct gap is 7.76 eV, at Γ. On this structure r²SCAN's gap is 5.53 eV, and its least direct gap is 5.57 eV. Here k is in the reciprocal axes of the conventional cell."]}, "run_times": {"this_calculation": ["The learned potential PET-MAD, first guess at the structure, which DFT may not use (52 atoms): 28 s on 4 vCPUs (Intel Xeon).", "r²SCAN single point, 3 runs (52 atoms): from 15 s (18 k-points, spin-polarised) to 38 s (72 k-points) on 16 vCPUs, summing to 91 s.", "r²SCAN single point (52 atoms, 6 k-points): 9 s on 4 vCPUs (AMD EPYC).", "r²SCAN relaxation (52 atoms, 18 k-points, 5 steps): 20 s on 16 vCPUs (Intel Xeon).", "r²SCAN0 relaxation (52 atoms, 6 k-points, 6 steps): 82 s on 16 vCPUs (Intel Xeon).", "r²SCAN single point with band energies, 2 runs (52 atoms, 18 k-points): 24 s (bands at 15 k-points) and 27 s (bands at 74 k-points) on 16 vCPUs (AMD EPYC).", "r²SCAN0 single point with band energies (52 atoms, 12 k-points, bands at 1 k-point): 39 s on 32 vCPUs (AMD EPYC).", "Together these used 88 vCPU-minutes."]}}